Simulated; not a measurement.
{"formula": "WO3", "space_group": "P-1", "property": "relaxed structure and formation energy", "method": {"name": "r²SCAN", "program": "our DFT code", "known_error": "On oxides and halides in our tests, it missed measured formation enthalpies by 0.07 eV per atom and volumes by 1% on average. Its competing phases and elements may have used one too. Put on one zero, their energies agreed within 0.13 meV per atom in nine of ten, but about one magnetic run in fifty ended in another state."}, "notes": ["The values with spin–orbit coupling rest on a further run, with no atom moved. All the others leave it out. In our tests on six compounds, our DFT code and VASP differed by 0.01 eV per atom on average in the coupling's effect on the formation energy.", "The hull is built from a list of measured and predicted phases of these elements, in the same method. Most of those were relaxed by a learned potential and then loosely by DFT, which in a few left the potential's cell as it was.", "In our tests the cohesive energies of 22 transition metals missed by 0.4 eV per atom on average, and a compound carries its elements' errors in proportion.", "A label such as W1 counts that element's sites, in the structure's order.", "The formation energy is relative to bcc W and O₂ molecules.", "The gap in r²SCAN is typically 20 to 30% too narrow, by our tests."], "structure": {"cell": {"a": 7.361, "b": 7.525, "c": 7.734, "alpha": 89.02, "beta": 89.31, "gamma": 89.33}, "sites": [["W", "2i", 0.2429, 0.022, 0.284], ["W", "2i", 0.2488, 0.5244, 0.2167], ["W", "2i", 0.2514, 0.5292, 0.7192], ["W", "2i", 0.257, 0.0267, 0.7815], ["O", "2i", -0.0001, 0.9667, 0.2828], ["O", "2i", 0.0019, 0.4663, 0.7805], ["O", "2i", 0.2178, 0.5351, 0.4947], ["O", "2i", 0.2154, 0.0342, 1.0052], ["O", "2i", 0.2169, 0.2586, 0.276], ["O", "2i", 0.214, 0.7588, 0.7693], ["O", "2i", 0.2855, 0.7589, 0.2246], ["O", "2i", 0.2835, 0.2585, 0.731], ["O", "2i", 0.2823, 0.488, 0.9947], ["O", "2i", 0.2843, 0.9871, 0.5054], ["O", "2i", 0.4979, 0.4655, 0.282], ["O", "2i", 0.4996, 0.0331, 0.2153]], "relaxed_in": "r²SCAN", "before_relaxation": {"source": "a measured one from the Crystallography Open Database", "space_group": "P-1", "cell": {"a": 7.309, "b": 7.522, "c": 7.678, "alpha": 88.81, "beta": 89.08, "gamma": 89.07}, "sites": [["W", "2i", 0.2434, 0.0259, 0.285], ["W", "2i", 0.2498, 0.528, 0.2158], ["W", "2i", 0.2501, 0.5338, 0.719], ["W", "2i", 0.2562, 0.0313, 0.7817], ["O", "2i", 0.0028, 0.9638, 0.2878], ["O", "2i", 0.0038, 0.4639, 0.7819], ["O", "2i", 0.2029, 0.5446, 0.4982], ["O", "2i", 0.2057, 0.0422, 0.9998], ["O", "2i", 0.2149, 0.2574, 0.287], ["O", "2i", 0.216, 0.7583, 0.7679], ["O", "2i", 0.2796, 0.763, 0.2232], ["O", "2i", 0.2814, 0.2627, 0.7258], ["O", "2i", 0.2904, 0.482, 0.9928], ["O", "2i", 0.2912, 0.983, 0.5051], ["O", "2i", 0.4924, 0.466, 0.2884], ["O", "2i", 0.4993, 0.0386, 0.21]]}}, "values": {"formation_energy_eV_per_atom": -2.313, "energy_above_hull_meV_per_atom": 0, "cohesive_energy_eV_per_atom": 6.44, "band_gap_eV": 2.11, "gap_is_direct": true, "least_direct_gap_eV": 2.11, "density_g_per_cm3": 7.19, "volume_Å3_per_atom": 13.38, "magnetic_order": "none", "formation_energy_with_spin_orbit_eV_per_atom": -2.298, "band_gap_with_spin_orbit_eV": 2.06, "least_direct_gap_with_spin_orbit_eV": 2.06, "dimensions_of_bonding": 3, "is_polar": false, "nearest_neighbours_Å": {"W–O": 1.76}, "neighbours": {"W1, W2, W3 and W4": "6 O at 1.76 to 2.17 Å [WO₆ octahedron, uneven bonds, angles 79 to 101°]", "O1, O2, O11 and O12": "2 W at 1.84 to 1.96 Å (157 to 160° apart)", "O3, O4, O5, O6, O7, O8, O9 and O10": "2 W (1 at 1.76 to 1.79 and 1 at 2.05 to 2.17 Å) (158 to 165° apart)"}, "shortest_distances_of_other_pairs_Å": {"W–W": 3.72}, "lowest_mixture_of_other_formulas": [{"formula": "W25O73", "space_group": "P2/c", "share_of_atoms": 0.98, "formation_energy_eV_per_atom": -2.31, "structure_is_from": "the Materials Project"}, {"formula": "O2", "space_group": "C2/m", "share_of_atoms": 0.02, "formation_energy_eV_per_atom": -0.028, "structure_is_from": "the Materials Project"}], "energy_above_that_mixture_meV_per_atom": -49}, "measured": ["Measured at an unlisted temperature: a = 7.309 Å, b = 7.522 Å, c = 7.678 Å, α = 88.81°, β = 89.08° and γ = 89.07° (Diehl et al., Acta Crystallographica B 34, 1105, 1978; COD 2106293). The relaxed volume is 1.5% larger. In the measured cell, the relaxed fractional coordinates put every atom within 0.14 Å of its measured place.", "Measured: band gap 2.6 eV (δ (triclinic), before transition to ε phase near -40 C).", "Measured: band gap 2.75 eV (triclinic delta).", "Measured: cohesive energy 6.3084 eV per atom (triclinic, 0 K).", "Measured: density 7.16 g/cm³ (triclinic).", "Measured: formation enthalpy -843 kJ/mol (triclinic).", "Measured: formation enthalpy -843 kJ/mol, or -2.18 eV/atom (triclinic).", "Measured: volume 13.19 Å³/atom (diffraction)."], "notes_on_the_results": {"notes": ["DFT reaches this structure both by itself and after a learned potential has taken the relaxation's first steps. No distortion of lower symmetry was looked for, except any that an order of spins or orbitals brings, so the crystal may be unstable against one.", "Through its 6 O, each W shares corners with 6 W (W–O–W 157 to 165°).", "The strongest bonds, judged by their lengths, form a three-dimensional network, which would be layers without the W–O bonds of 2.16 Å or more.", "Another structure of this formula, one from the Materials Project in space group Pbcn, is level with the crystal, and has nearly the same volume.", "The relaxed crystal is itself among the listed phases, one from the Materials Project, and the Materials Project or the COD lists a sample in its space group.", "No moments survive from a start with parallel spins.", "The band gap is direct, at Γ."]}, "run_times": {"relaxation_and_ground_state": ["The learned potential PET-MAD, first guess at the structure, which DFT may not use (32 atoms): 18 s on 4 vCPUs (AMD EPYC).", "Our DFT code, r²SCAN single point, 4 runs (32 atoms): from 11 s (16 k-points) to 2.0 min (3×3×3 k-mesh, spin-polarised) on 4 vCPUs, summing to 3.2 min.", "Our DFT code, r²SCAN relaxation (32 atoms, 3×3×3 k-mesh, 7 steps): 34 s on 16 vCPUs (Intel Xeon).", "Our DFT code, r²SCAN relaxation (32 atoms, 16 k-points, 5 steps): 23 s on 4 vCPUs (AMD EPYC 9R45).", "Our DFT code, r²SCAN single point with band energies (32 atoms, 3×3×3 k-mesh, bands at 68 k-points): 4 s on one H100 GPU.", "Our DFT code, r²SCAN single point with band energies (32 atoms, 3×3×3 k-mesh, bands at 7 k-points): 14 s on 4 vCPUs (Intel Xeon 6975P-C).", "Our DFT code, r²SCAN+SOC single point with band energies (32 atoms, 16 k-points, bands at 11 k-points): 77 s on 4 vCPUs (Intel Xeon Platinum 8488C).", "Together these used 31 vCPU-minutes and 4 s of an H100."]}}